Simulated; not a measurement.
{"formula": "Zr5Si4", "space_group": "P4_12_12", "property": "surface energy and work function", "of": {"face": "(0 0 1)", "terminations": ["Zr, with Zr at 0.47 Å and Si at 0.80 Å beneath it as cut", "Zr, with Si at 0.34 Å beneath it as cut"]}, "method": {"name": "r²SCAN on a slab", "program": "dft", "known_error": "In our r²SCAN tests, work functions were 0.2 eV too low on average and up to 0.7 (37 faces of 16 crystals), and five elements' mean surface energies within 21% of measurement; compounds' are untested."}, "notes": ["The surface stress is rough: in our test on one face of a metal, it went from 0.8 to 1.9 N/m with the mesh and the thickness.", "The cut breaks 25.5 Zr–Si (2.72 to 3.16 Å), 25.5 Zr–Zr (3.07 to 3.66 Å) and 3.9 Si–Si (2.49 Å) bonds per nm², for the two new faces together.", "The slab's two sides differ, so its energy and stress are their means, and any pair of numbers is in the order of the terminations.", "The slab is bare and stoichiometric. A learned potential (PET-OMat) chose its cut and starting positions, from which r²SCAN relaxed it, with its middle held. A reconstruction may have been missed, and no other thickness was tried."], "values": {"mean_surface_energy_J_per_m2": 2.03, "work_function_eV": [3.25, 4.07], "mean_tensile_surface_stress_averaged_over_directions_N_per_m": 1.6, "outer_atoms_move_out_from_slab_middle_A": [{"Zr": -0.09}, {"Zr": -0.29}]}, "structure": {"cell": {"a": 7.14, "c": 13.063}, "sites": [["Zr", "4a", 0.1758, 0.1758, 0], ["Zr", "8b", 0.0009, 0.6485, 0.714], ["Zr", "8b", 0.0012, 0.855, 0.1233], ["Si", "8b", 0.052, 0.3, 0.8116], ["Si", "8b", 0.1479, 0.7951, 0.9279]], "relaxed_in": "r²SCAN", "starting_structure": "a calculated one from the Materials Project", "slab": {"atoms": 36, "thickness_A": 13.1, "surface_cell": {"a": 7.14, "b": 7.14, "gamma": 90.0}}}, "ground_state": {"method": "r²SCAN", "program": "dft", "energy_above_hull_meV_per_atom": 0, "magnetic_order": "none"}, "notes_on_the_results": {"notes": ["Another cut of this face gives 2.02 J/m², as the mean of its two sides."]}, "run_times": {"this_property": ["The learned potential PET-OMat, first guess at the structure, which DFT may not use (36 atoms): 9 s on 4 vCPUs (Intel Xeon).", "The learned potential PET-OMat, screening and relaxations of candidate slabs, 5 runs: from 57 s (at most 112 atoms, 1 face) to 4.0 min (at most 200 atoms, 5 faces) on 16 vCPUs (AMD EPYC), summing to 11 min.", "r²SCAN relaxation in a fixed cell (72 atoms, 18 k-points, cell with vacuum, 5 steps): 7 s on one H100 GPU.", "r²SCAN relaxation in a fixed cell, 3 runs (cell with vacuum, 5 steps): from 65 s (36 atoms, 36 k-points) to 2.3 min (72 atoms, 18 k-points) on 16 vCPUs (AMD EPYC), summing to 5.3 min.", "r²SCAN single point, 5 runs: from 61 s (36 atoms, 64 k-points, cell with vacuum) to 2.6 min (72 atoms, 32 k-points, cell with vacuum) on 16 vCPUs (AMD EPYC), summing to 10 min.", "r²SCAN single point, 3 runs (36 atoms): from 2.6 min (320 k-points) to 6.7 min (352 k-points) on 4 vCPUs, summing to 13 min.", "Together these used 7.9 vCPU-hours and 7 s of an H100.", "These runs were for 4 cuts of its faces together."]}}